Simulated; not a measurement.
{"formula": "Sr2MnPt3Si4", "space_group": "P-4m2", "property": "orbital make-up of the electronic states", "method": {"name": "r²SCAN, with Löwdin's projections of the states", "program": "our DFT code", "known_error": "In our tests on 61 crystals, our DFT code and VASP agreed within 0.05 eV on a centre and 1 point on a share nine times in ten, but another choice of orbitals often changes a share by 10 to 60% of itself, and typically moves a centre by 0.1 eV, or by 0.3 for an early metal's d and 0.7 for a metal's p."}, "notes": ["Our DFT code projects the states on free atoms' orbitals, made orthogonal by Löwdin's method, and our own script averages over energy, so counts and shares are approximate.", "A shell's centre is the mean energy of the middle 80% of its filled states, over all its element's atoms, and its marks are the means around their 10% and 90% points. Its count includes its share of the bonds, so a formally empty shell has one too.", "Energies are from the Fermi level, and states are counted down to −12 eV, or −17 for Si 3p. A shell may have gaps between its marks, so its centre is a mean and needn't be a level. Weight in a distant band can pull a mark far out, and the centre too.", "Densities of states are of both spins, and are converged to about 5%, except beside narrow peaks and in dips. Those at the Fermi level are averaged over about 0.1 eV, so beside a steep edge they take in its tail.", "The rest of the states lies in shells that aren't named, such as most elements' outer s, or in no orbital, as between the atoms. Most metals' empty p shells aren't projected on, so their neighbours' counts and shares take in part of that weight.", "The empty d shell of Sr is projected on for the shares, and not for the counts.", "The d shell of Sr is wide enough to take in part of the neighbours' states, so its weight at the Fermi level can be too high.", "These states are calculated without spin–orbit coupling, which would split Pt 5d.", "The remaining notes are on the crystal's structure and ground state.", "r²SCAN can give a metal moments that are too large, or that the real one lacks, and can choose the wrong order."], "values": {"filled_shells": {"Mn 3d": {"electrons_per_atom": 5.6, "centre_eV": -2.97, "lower_mark_eV": -4.6, "upper_mark_eV": -1.0}, "Pt 5d": {"electrons_per_atom": 9.0, "centre_eV": -4.13, "lower_mark_eV": -6.0, "upper_mark_eV": -2.0}, "Si 3p": {"electrons_per_atom": 3.1, "centre_eV": -3.42, "lower_mark_eV": -6.6, "upper_mark_eV": -0.6}}, "states_at_the_fermi_level_per_eV_per_atom": 0.39, "mean_states_per_eV_per_atom_in_ranges_from_the_fermi_level": {"−1.5 to 0 eV": 0.5, "−0.3 to 0 eV": 0.43, "0 to 0.3 eV": 0.4, "0 to 1.5 eV": 0.39}, "shares_at_the_fermi_level_percent": {"Si 3p": 39, "Pt 5d": 19, "Sr 4d": 17, "Mn 3d": 13, "the rest": 12}, "states_at_the_fermi_level_per_eV_per_atom_of_its_element": {"Sr 4d": 0.34, "Mn 3d": 0.5, "Pt 5d": 0.24, "Si 3p": 0.38}}, "structure": {"cell": {"a": 4.262, "c": 10.157}, "sites": [["Sr", "2g", 0, 0.5, 0.2536], ["Mn", "1a", 0, 0, 0], ["Pt", "1b", 0.5, 0.5, 0], ["Pt", "2g", 0, 0.5, 0.619], ["Si", "1c", 0.5, 0.5, 0.5], ["Si", "1d", 0, 0, 0.5], ["Si", "2g", 0, 0.5, 0.8695]], "relaxed_in": "r²SCAN", "starting_structure": "a calculated one from the Alexandria database"}, "ground_state": {"method": "r²SCAN", "program": "our DFT code", "energy_above_hull_meV_per_atom": 36, "magnetic_order": "ferromagnetic"}, "notes_on_the_results": {"notes": ["Within 1.5 eV of the Fermi level the density of states, per eV and atom and averaged over about 0.1 eV, is highest (0.67) at −0.65 eV. Within 1.5 eV of the Fermi level it is lowest (0.25) at +0.80 eV."]}, "run_times": {"this_property": ["Our DFT code, r²SCAN single point with density of states, 2 runs (10 atoms, 256 k-points, 1,792-point k-mesh for the density of states, spin-polarised): 61 to 71 s each on 16 vCPUs (AMD EPYC).", "Of these, the runs added for the analysis of the shells (methods run: r²SCAN) used 19 vCPU-minutes.", "Of these, the runs added for the analysis of the Fermi level (methods run: r²SCAN) used 16 vCPU-minutes.", "A calculation may also rest on runs that weren't added for it."]}}